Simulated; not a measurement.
{"formula": "LaCoGe2", "space_group": "Cmcm", "property": "magnetic moments under pressure", "method": {"name": "r²SCAN, from cells of slightly less and more volume with the shape and atoms relaxed, at 0 K", "program": "dft", "known_error": "In our tests of r²SCAN on three strongly magnetic metals, the net moment's fall with pressure was within 12% of the measured one in two of them, but three times too small in YFe₂, and in 29 crystals whose d ln m/d ln V was 1 or more, another meta-GGA found no magnetic order in half, and typically differed by a factor of two in the rest."}, "caution": "The crystal's structure or ground state is in some doubt; see the notes after the results.", "values": {"log_moment_slope_with_log_volume": 3.17, "hydrostatic_bulk_modulus_GPa": 92.8}, "structure": {"cell": {"a": 4.322, "b": 17.033, "c": 4.217}, "sites": [["La", "4c", 0, 0.11, 0.25], ["Co", "4c", 0, 0.3195, 0.25], ["Ge", "4c", 0, 0.4561, 0.25], ["Ge", "4c", 0, 0.7499, 0.25]], "relaxed_in": "r²SCAN", "starting_structure": "a calculated one from the Materials Project"}, "ground_state": {"method": "r²SCAN", "program": "dft", "energy_above_hull_meV_per_atom": 0, "magnetic_order": "antiferromagnetic"}, "notes_on_the_results": {"notes": ["With 2% less and more volume (steps of 0.02 in ln V), and the shape and atoms relaxed, in the same magnetic order, the pressure changes by +1.94 and −1.77 GPa, which is a bulk modulus of 92.8 GPa. Each 1% of volume changes a by 0.41%, b by 0.31% and c by 0.28%.", "The integral of the spin density's size, which is 0.37 μB per atom, changes by −6.69% when squeezed and by +6.00% when stretched, so d ln m/d ln V is 3.17.", "The remaining notes are on the crystal's structure and ground state.", "Only some starts reach its moments, and DFT often gives such a metal moments that the real one lacks, so this one's may not be real.", "In its magnetic order, a distortion strains the crystal by up to 0.3%, which is averaged out in the structure that is given."]}, "run_times": {"this_property": ["r²SCAN relaxation in a fixed cell, 9 runs (16 atoms, 280 k-points, spin-polarised): from 77 s (2 steps) to 1.9 min (4 steps) on 16 vCPUs (AMD EPYC), summing to 15 min."]}}